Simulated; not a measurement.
{"material": "amorphous SiO₂/largely crystalline HfO₂ with an oxide layer of 75% In and 25% Sr", "family": "dipole layers between amorphous silica and largely crystalline hafnia", "design": {"dopant": "In", "codopant": "Sr", "share": 25}, "added_cations_1e14_per_cm2": {"In": 5.44, "Sr": 1.81}, "method": "Learned potentials made this structure. NEP89 quenched the two films, and PET-MAD relaxed them, and then, with every mass set to 25 u, melted the middle of the stack at 5000 K, held it at 3200 K for 4.5 ps, cooled it to 1400 K in 9 ps and then to 100 K, and relaxed it. r²SCAN at 500 eV (PAW, Γ point, dipole correction) then relaxed it for up to 12 steps, towards 0.12 eV/Å. Atoms tagged 0 stayed where the potentials put them, and those tagged 2 moved as one body. The undoped stacks' and crystalline oxides' values were calculated beforehand in the DFT code, with the same PAW files. A threshold shift is the vacuum step of a blank, which is the same stack with a layer of HfO₂, less this stack's.", "check_against_measurements": "This method missed its check: for six elements, differences between mean shifts were 0.32 V off, where 0.25 was allowed and predicting no change gives 0.44. That supports a large change's direction, and not its size. The other quantities are unchecked. No measured shift was compared for In. Measured with Sr alone, in other stacks: the most negative of five caps of unknown dose (Kirsch et al., Applied Physics Letters, 2008), whose shifts were 0.25 to 0.6 V in size (Sivasubramani et al., VLSI Symposium 2007).", "limits": "There is no silicon channel, gate metal or fixed charge, and the layer was put at the interface by hand. The potentials have no explicit long-range electrostatics. PET-MAD's energies favour large dipoles more than r²SCAN's do, so it probably exaggerates differences between layers. The slab's free faces can set its gap. The melt's height is fixed by an assumed volume for each oxide, which the added thickness mostly repeats.", "note": "This is one small glass. Its step scatters from glass to glass by 0.6 to 1.2 V, depending on the layer, so only the mean of many is a prediction. A state's shares are as the DFT code divides it among the atoms, and another division would give other shares.", "zero_of_the_shifts": "The blank only adds HfO₂ to HfO₂, which should shift nothing, yet its vacuum step lies 0.26 ± 0.05 V from that of the stack with no layer, for an unknown cause. So the zero of these shifts is unsure by about that much, and those from the blank were mostly more negative than the measured ones.", "threshold_shift_of_all_cells_V": {"mean": -0.549, "standard_error": 0.076, "cells": 127, "mean_from_the_stack_with_no_layer": -0.278}, "r2SCAN": {"vacuum_step_hafnia_less_silica_eV": -0.222, "slab_gap_eV": 2.987, "highest_filled_state_shares": {"O": 0.95, "Si": 0.0, "Hf": 0.02, "Sr": 0.01, "In": 0.02}, "lowest_empty_state_shares": {"O": 0.53, "Si": 0.05, "Hf": 0.03, "Sr": 0.01, "In": 0.38}, "threshold_shift_V": -0.575, "largest_force_left_eV_per_angstrom": 0.201, "dopants": {"In": {"effective_coordination_number": 4.48, "oxygen_bond_angstrom": 2.117, "share_of_its_oxygens_on_Si": 0.39, "share_of_its_oxygens_on_Hf": 0.65}, "Sr": {"effective_coordination_number": 6.33, "oxygen_bond_angstrom": 2.534, "share_of_its_oxygens_on_Si": 0.36, "share_of_its_oxygens_on_Hf": 0.64}}, "Si_O_Si_bridges": 42, "oxygens_on_one_Si": 12, "O_O_bonds": 0}, "structure_from_the_learned_potentials": {"cell_angstrom": [10.5, 10.5, 29.0], "elements": "O Si O O Si O O O Si O O O Si Si O O Si O O Si Si Si O O O O O O O Si Si O O Si O Si Si O Si O O O O O O O Si O O Si O Si O Si O Si O O O Si O O O Si O O Si Si O O O O O O Hf O O Hf O Hf O Hf O O Hf O O O O O O Hf O O Hf Hf O O Hf O Hf O O O O O O Hf Hf Hf O Hf O Hf Hf O Hf O O O O Hf O O O Hf Hf O O Hf O O O Hf O O Hf O O O Hf O O O Sr In O In O O In In O In O Sr O O O O O In O", "tags": "1110100111100111100000000110110111001101000010001111101001101001000010112221222212112121221121211111221121111122211211221122122112221211122212211111111111111111111", "positions_angstrom": [[9.971, 0.798, 12.457], [10.041, 9.666, 12.134], [5.922, 6.094, 9.224], [5.727, 4.44, 7.359], [6.587, 6.629, 15.126], [9.86, 3.636, 5.959], [4.069, 10.345, 7.698], [7.894, 5.825, 14.507], [0.722, 1.742, 11.939], [8.902, 4.228, 11.146], [5.348, 5.656, 14.595], [3.89, 1.062, 5.355], [5.192, 7.603, 6.143], [5.917, 8.522, 10.869], [0.745, 5.373, 10.28], [3.188, 5.894, 9.359], [1.608, 6.414, 9.354], [2.062, 2.992, 5.708], [9.553, 6.292, 6.117], [6.739, 4.906, 8.516], [4.602, 10.347, 6.152], [10.162, 10.208, 6.585], [0.714, 2.523, 7.895], [4.682, 3.587, 5.271], [3.867, 2.398, 7.614], [1.116, 9.285, 12.12], [5.401, 1.843, 12.43], [0.279, 1.008, 5.788], [8.966, 2.393, 9.102], [8.497, 8.649, 9.462], [3.622, 2.554, 5.994], [1.612, 7.954, 9.735], [6.086, 10.103, 11.155], [10.442, 4.764, 11.569], [6.201, 0.14, 6.32], [4.479, 6.776, 8.987], [4.887, 8.43, 13.673], [0.633, 1.349, 10.3], [4.22, 1.172, 8.639], [3.178, 0.811, 9.824], [7.399, 4.626, 5.383], [4.439, 8.884, 5.445], [8.222, 4.952, 7.83], [5.248, 6.187, 5.348], [5.549, 1.537, 9.531], [1.017, 6.368, 7.824], [5.783, 4.693, 5.766], [9.318, 7.638, 8.452], [10.299, 5.843, 12.701], [3.756, 6.076, 14.873], [4.416, 9.967, 13.77], [6.042, 1.214, 11.066], [0.582, 3.347, 12.044], [8.778, 4.847, 6.283], [7.34, 7.926, 10.369], [7.301, 9.563, 6.822], [8.658, 9.953, 6.044], [2.109, 1.325, 12.611], [6.197, 8.112, 14.598], [10.303, 7.266, 7.208], [6.847, 3.884, 9.762], [10.142, 0.188, 8.139], [4.367, 7.405, 7.513], [8.148, 3.078, 10.28], [7.586, 9.566, 8.425], [0.325, 8.695, 6.554], [10.347, 1.604, 8.906], [0.586, 2.57, 6.28], [7.534, 1.915, 11.209], [6.732, 8.081, 6.42], [9.4, 9.392, 10.608], [4.646, 8.157, 9.904], [8.782, 9.478, 21.715], [5.283, 6.755, 21.914], [1.784, 8.23, 23.3], [0.502, 6.138, 15.739], [3.525, 1.834, 23.724], [0.03, 0.393, 22.194], [5.276, 4.226, 21.717], [0.03, 5.642, 22.201], [5.277, 0.308, 17.959], [5.285, 8.229, 23.304], [3.807, 8.334, 19.18], [2.255, 0.289, 17.955], [7.031, 0.391, 22.201], [2.156, 2.88, 16.992], [7.029, 1.831, 23.729], [7.226, 5.411, 20.098], [0.033, 9.525, 23.667], [1.781, 6.755, 21.912], [3.506, 6.412, 16.415], [8.856, 3.991, 19.51], [1.78, 1.506, 21.908], [7.067, 0.256, 20.074], [8.777, 2.978, 23.305], [1.962, 9.577, 19.459], [3.554, 0.197, 20.172], [7.042, 2.976, 19.774], [5.733, 1.302, 14.426], [0.581, 0.13, 15.359], [1.777, 2.977, 23.301], [7.036, 9.525, 23.677], [6.738, 6.777, 16.667], [5.388, 2.944, 17.73], [3.532, 7.085, 23.724], [6.757, 8.352, 19.407], [5.242, 5.77, 18.52], [5.272, 4.001, 19.512], [8.674, 9.536, 19.502], [3.304, 6.584, 18.388], [0.029, 1.83, 23.725], [3.531, 5.642, 22.199], [8.782, 6.756, 21.913], [3.698, 1.74, 17.622], [1.635, 4.042, 19.624], [8.78, 1.508, 21.912], [1.483, 4.391, 15.881], [9.089, 7.721, 18.834], [3.535, 9.528, 23.675], [0.034, 7.083, 23.728], [3.436, 2.952, 19.386], [10.422, 6.799, 17.603], [5.288, 9.476, 21.719], [5.281, 1.504, 21.915], [9.484, 8.024, 16.115], [8.784, 8.229, 23.302], [7.03, 5.641, 22.202], [10.497, 5.349, 20.084], [1.451, 7.848, 18.441], [3.53, 0.392, 22.198], [7.02, 4.274, 23.678], [1.787, 9.476, 21.714], [9.297, 8.879, 13.361], [5.277, 2.979, 23.303], [8.576, 10.484, 17.72], [0.057, 10.285, 19.901], [5.256, 9.679, 19.603], [8.771, 4.228, 21.72], [7.035, 7.081, 23.729], [1.777, 4.226, 21.718], [7.221, 6.651, 18.548], [0.023, 4.273, 23.674], [3.526, 4.276, 23.675], [3.989, 1.374, 15.513], [6.499, 4.328, 12.76], [9.066, 9.927, 15.416], [8.504, 2.834, 17.611], [2.174, 9.726, 10.431], [2.832, 4.841, 14.44], [6.777, 3.032, 14.712], [2.381, 0.361, 14.404], [8.345, 3.914, 15.869], [3.612, 7.476, 14.035], [7.012, 1.519, 18.175], [0.057, 2.843, 19.456], [0.144, 1.47, 17.402], [3.276, 5.45, 20.068], [5.454, 7.846, 12.253], [8.845, 5.356, 17.822], [7.252, 0.289, 14.986], [10.316, 3.46, 15.464], [9.778, 6.994, 14.27], [1.555, 5.266, 17.911]]}, "structure_after_r2SCAN": {"cell_angstrom": [10.5, 10.5, 29.0], "elements": "O Si O O Si O O O Si O O O Si Si O O Si O O Si Si Si O O O O O O O Si Si O O Si O Si Si O Si O O O O O O O Si O O Si O Si O Si O Si O O O Si O O O Si O O Si Si O O O O O O Hf O O Hf O Hf O Hf O O Hf O O O O O O Hf O O Hf Hf O O Hf O Hf O O O O O O Hf Hf Hf O Hf O Hf Hf O Hf O O O O Hf O O O Hf Hf O O Hf O O O Hf O O Hf O O O Hf O O O Sr In O In O O In In O In O Sr O O O O O In O", "tags": "1110100111100111100000000110110111001101000010001111101001101001000010112221222212112121221121211111221121111122211211221122122112221211122212211111111111111111111", "positions_angstrom": [[9.83, 0.833, 12.368], [9.889, 9.692, 12.11], [5.92, 6.082, 9.222], [5.727, 4.44, 7.359], [6.138, 6.253, 14.651], [9.86, 3.636, 5.959], [4.069, 10.345, 7.698], [7.384, 5.893, 13.663], [0.616, 1.759, 11.914], [8.907, 4.233, 10.972], [4.858, 5.415, 14.014], [3.89, 1.062, 5.355], [5.192, 7.603, 6.143], [5.963, 8.478, 10.891], [0.776, 5.346, 10.222], [3.192, 5.895, 9.348], [1.619, 6.44, 9.357], [2.062, 2.992, 5.708], [9.553, 6.292, 6.117], [6.739, 4.906, 8.516], [4.602, 10.347, 6.152], [10.162, 10.208, 6.585], [0.714, 2.523, 7.895], [4.682, 3.587, 5.271], [3.867, 2.398, 7.614], [0.972, 9.301, 12.198], [5.171, 1.708, 12.203], [0.279, 1.008, 5.788], [8.918, 2.31, 9.069], [8.483, 8.636, 9.45], [3.622, 2.554, 5.994], [1.651, 7.98, 9.765], [6.198, 10.059, 11.057], [10.402, 4.778, 11.477], [6.201, 0.14, 6.32], [4.479, 6.776, 8.987], [4.573, 8.306, 13.592], [0.635, 1.354, 10.281], [4.22, 1.172, 8.639], [3.209, 0.792, 9.843], [7.399, 4.626, 5.383], [4.439, 8.884, 5.445], [8.222, 4.952, 7.83], [5.248, 6.187, 5.348], [5.607, 1.487, 9.421], [1.017, 6.368, 7.824], [5.783, 4.693, 5.766], [9.318, 7.638, 8.452], [10.226, 5.915, 12.533], [3.307, 5.922, 14.353], [4.052, 9.822, 13.644], [6.029, 1.143, 10.964], [0.493, 3.355, 12.008], [8.778, 4.847, 6.283], [7.371, 7.86, 10.364], [7.301, 9.563, 6.822], [8.658, 9.953, 6.044], [1.976, 1.273, 12.575], [5.568, 7.777, 14.799], [10.303, 7.266, 7.208], [6.805, 3.838, 9.713], [10.142, 0.188, 8.139], [4.367, 7.405, 7.513], [8.123, 3.049, 10.23], [7.586, 9.566, 8.425], [0.325, 8.695, 6.554], [10.347, 1.604, 8.906], [0.586, 2.57, 6.28], [7.454, 1.952, 11.207], [6.732, 8.081, 6.42], [9.388, 9.431, 10.541], [4.682, 8.116, 9.942], [8.437, 9.464, 21.221], [4.938, 6.742, 21.42], [1.438, 8.216, 22.806], [0.161, 6.206, 15.453], [3.18, 1.82, 23.23], [-0.316, 0.379, 21.7], [4.931, 4.212, 21.223], [-0.316, 5.628, 21.706], [4.903, 0.295, 17.515], [4.94, 8.215, 22.81], [3.43, 8.295, 18.728], [1.878, 0.225, 17.461], [6.686, 0.378, 21.707], [1.738, 2.904, 16.706], [6.684, 1.817, 23.235], [6.863, 5.465, 19.558], [-0.312, 9.511, 23.173], [1.436, 6.741, 21.418], [3.135, 6.254, 15.912], [8.507, 3.918, 19.11], [1.434, 1.492, 21.414], [6.717, 0.162, 19.603], [8.432, 2.964, 22.811], [1.61, 9.54, 18.994], [3.212, 0.19, 19.654], [6.645, 2.978, 19.383], [5.342, 1.214, 14.214], [0.143, -0.105, 15.117], [1.432, 2.964, 22.807], [6.691, 9.511, 23.183], [6.569, 5.626, 16.055], [5.011, 2.944, 17.315], [3.187, 7.072, 23.23], [6.363, 8.366, 18.47], [4.897, 5.848, 18.005], [4.917, 4.048, 19.039], [8.329, 9.448, 19.035], [2.945, 6.56, 17.893], [-0.316, 1.817, 23.231], [3.186, 5.628, 21.705], [8.437, 6.742, 21.419], [3.299, 1.712, 17.303], [1.313, 3.976, 19.15], [8.434, 1.495, 21.417], [1.048, 4.39, 15.506], [8.73, 7.588, 18.581], [3.19, 9.514, 23.181], [-0.311, 7.069, 23.234], [3.118, 2.93, 19.034], [10.078, 6.659, 17.379], [4.943, 9.462, 21.225], [4.936, 1.491, 21.421], [8.705, 7.729, 15.906], [8.439, 8.215, 22.807], [6.685, 5.627, 21.708], [10.184, 5.358, 19.578], [1.108, 7.826, 17.997], [3.185, 0.378, 21.704], [6.675, 4.26, 23.184], [1.442, 9.463, 21.22], [8.999, 8.866, 13.183], [4.932, 2.966, 22.809], [8.24, 10.42, 17.283], [-0.303, 10.25, 19.4], [4.904, 9.595, 19.106], [8.426, 4.214, 21.226], [6.689, 7.068, 23.235], [1.432, 4.213, 21.224], [6.889, 6.55, 17.916], [-0.323, 4.26, 23.18], [3.181, 4.263, 23.181], [3.562, 1.329, 15.24], [6.14, 4.12, 12.378], [8.587, 9.722, 15.243], [8.15, 2.714, 17.297], [2.106, 9.788, 10.553], [2.301, 4.746, 13.961], [6.402, 2.91, 14.438], [2.0, 0.123, 14.289], [7.854, 3.872, 15.629], [3.247, 7.343, 13.539], [6.613, 1.479, 17.806], [-0.285, 2.804, 19.081], [-0.244, 1.429, 17.008], [2.967, 5.424, 19.564], [5.52, 7.914, 12.324], [8.572, 5.219, 17.471], [6.788, 0.08, 14.695], [9.849, 3.52, 15.133], [9.274, 6.89, 14.019], [1.23, 5.246, 17.503]]}, "run_times": ["melt and quench of 2 cells with the learned potential PET-MAD, 64 runs (163 atoms): 2,027 to 4,912 s each on 4 vCPUs (AMD EPYC, Intel Xeon).", "r²SCAN relaxation, 127 runs (163 atoms): 136 to 1,043 s each on 16 vCPUs (AMD EPYC, Intel Xeon).", "HSE06 single point, 4 runs (163 atoms): 420 to 833 s each on 16 vCPUs (AMD EPYC, Intel Xeon)."]}